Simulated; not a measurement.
{"formula": "Sc2MnNi9", "space_group": "P4/mmm", "property": "orbital make-up of the electronic states", "method": {"name": "r²SCAN, with Löwdin's projections of the states", "program": "our DFT code", "known_error": "In our tests on 61 crystals, our DFT code and VASP agreed within 0.05 eV on a centre and 1 point on a share nine times in ten, but another choice of orbitals often changes a share by 10 to 60% of itself, and typically moves a centre by 0.1 eV, or by 0.3 for an early metal's d and 0.7 for a metal's p."}, "notes": ["Our DFT code projects the states on free atoms' orbitals, made orthogonal by Löwdin's method, and our own script averages over energy, so counts and shares are approximate.", "A shell's centre is the mean energy of the middle 80% of its filled states, over all its element's atoms, and its marks are the means around their 10% and 90% points. Its count includes its share of the bonds, so a formally empty shell has one too.", "Energies are from the Fermi level, and states are counted down to −12 eV, or −17 for Sc 3d. A shell may have gaps between its marks, so its centre is a mean and needn't be a level. Weight in a distant band can pull a mark far out, and the centre too.", "Densities of states are of both spins, and are converged to about 5%, except beside narrow peaks and in dips. Those at the Fermi level are averaged over about 0.1 eV, so beside a steep edge they take in its tail.", "The rest of the states lies in shells that aren't named, such as most elements' outer s, or in no orbital, as between the atoms. Most metals' empty p shells aren't projected on, so their neighbours' counts and shares take in part of that weight.", "The d shell of Sc is wide enough to take in part of the neighbours' states, so its weight in the filled states and at the Fermi level can be too high.", "The remaining notes are on the crystal's structure and ground state.", "r²SCAN can give a metal moments that are too large, or that the real one lacks, and can choose the wrong order."], "values": {"filled_shells": {"Sc 3d": {"electrons_per_atom": 2.1, "centre_eV": -2.59, "lower_mark_eV": -4.4, "upper_mark_eV": -0.7}, "Mn 3d": {"electrons_per_atom": 5.7, "centre_eV": -2.56, "lower_mark_eV": -4.5, "upper_mark_eV": -0.7}, "Ni 3d": {"electrons_per_atom": 8.8, "centre_eV": -1.98, "lower_mark_eV": -3.6, "upper_mark_eV": -0.8}}, "states_at_the_fermi_level_per_eV_per_atom": 0.58, "mean_states_per_eV_per_atom_in_ranges_from_the_fermi_level": {"−1.5 to 0 eV": 1.87, "−0.3 to 0 eV": 0.6, "0 to 0.3 eV": 0.6, "0 to 1.5 eV": 0.37}, "shares_at_the_fermi_level_percent": {"Ni 3d": 77, "Sc 3d": 5, "Mn 3d": 4, "the rest": 14}, "states_at_the_fermi_level_per_eV_per_atom_of_its_element": {"Sc 3d": 0.18, "Mn 3d": 0.26, "Ni 3d": 0.59}}, "structure": {"cell": {"a": 3.638, "c": 10.887}, "sites": [["Sc", "2g", 0, 0, 0.3298], ["Mn", "1a", 0, 0, 0], ["Ni", "1c", 0.5, 0.5, 0], ["Ni", "2e", 0, 0.5, 0.5], ["Ni", "2h", 0.5, 0.5, 0.3304], ["Ni", "4i", 0, 0.5, 0.1578]], "relaxed_in": "r²SCAN", "starting_structure": "a calculated one from the Alexandria database"}, "ground_state": {"method": "r²SCAN", "program": "our DFT code", "energy_above_hull_meV_per_atom": 42, "magnetic_order": "ferromagnetic"}, "notes_on_the_results": {"notes": ["Within 1.5 eV of the Fermi level the density of states, per eV and atom and averaged over about 0.1 eV, is highest (3.05) at the lower end of that range. Within 1.5 eV of the Fermi level it is lowest (0.11) at +0.75 eV."]}, "run_times": {"this_property": ["Our DFT code, r²SCAN single point with density of states (12 atoms, 400 k-points, 1,944-point k-mesh for the density of states, spin-polarised): 2.7 min on 16 vCPUs (Intel Xeon)."]}}